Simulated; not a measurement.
{"formula": "Cs2TlRuOF5", "space_group": "I4mm", "property": "refractive index and optical absorption", "method": {"name": "r²SCAN by independent particles, moved to HSE06's gap, without excitons, local fields, phonons or spin–orbit coupling", "program": "dft", "known_error": "We have no test on magnets, and in our tests on 54 other crystals with direct gaps over 1.2 eV, it missed the refractive index measured below the gap by 3% on average."}, "notes": ["Spin–orbit coupling, which is left out, may change the gap and this spectrum.", "The onsets share the error of HSE06's gap. In our one test on a magnet of a 4d or 5d metal HSE06's gap was about 2 eV wider than the measured one, and in 44 magnetic insulators of 3d metals it missed by 0.7 eV on average.", "The remaining notes are on the crystal's structure and ground state.", "With spin–orbit coupling a gap in r²SCAN is usually too narrow, so it needn't be nearer the real one than the gap without.", "The magnetic orders were compared without spin–orbit coupling, which is strong on Ru, and can change which is lowest.", "r²SCAN can choose the wrong magnetic order, or give one to a crystal that really has none."], "caution": "Some of these results are doubtful; see the notes after them.", "structure": {"cell": {"a": 6.584, "c": 9.148}, "sites": [["Cs", "4b", 0, 0.5, 0], ["Tl", "2a", 0, 0, 0.2451], ["Ru", "2a", 0, 0, 0.7625], ["O", "2a", 0, 0, 0.9568], ["F", "2a", 0, 0, 0.5391], ["F", "8c", 0.215, 0.215, 0.7501]], "relaxed_in": "r²SCAN", "starting_structure": "a calculated one from the Open Quantum Materials Database"}, "values": {"refractive_index_at_long_wavelengths": 1.74, "electronic_permittivity": 3.01, "refractive_index_at_589_nm": 1.77, "refractive_index_at_589_nm_by_polarisation": {"across c": 1.72, "along c": 1.86}, "birefringence_at_long_wavelengths": 0.132, "birefringence_at_589_nm": 0.146, "abbe_number": 33, "onset_of_direct_absorption_at_1_per_μm_eV": 3.76, "onset_above_band_gap_eV": 0.45, "onset_of_direct_absorption_at_10_per_μm_eV": 5.75, "direct_absorption_at_589_nm_per_μm": 0, "efficiency_of_an_ideal_solar_cell_0.5_μm_thick_by_direct_absorption_percent": 0.4}, "ground_state": {"method": "r²SCAN", "program": "dft", "energy_above_hull_meV_per_atom": 16, "magnetic_order": "antiferromagnetic"}, "notes_on_the_results": {"notes": ["Every transition is moved up by 1.73 eV, which makes the least direct gap 3.32 eV, as in HSE06. That is also its band gap, to within 0.02 eV.", "The transition across r²SCAN's least direct gap is forbidden or nearly so: its Kane energy 2|p|²/m is under 0.01 eV. The first transition at that point whose mean Kane energy is 1 eV or more lies 2.51 eV higher.", "Direct absorption that is under 1 per μm, but can still matter in a thick piece, begins at the least direct gap of 3.32 eV.", "Some polarisation reaches 1 per μm at 3.33 eV, but from 3.37 to 3.74 eV none does, and only at 4.35 eV do they all. By axis, it is first reached at 3.75 eV across c and 4.35 eV along c. In between, the strongest absorption falls back to 0.00 per μm, at 3.56 eV.", "Up to 10 eV, the mean ε₂, smoothed by 0.1 eV, has peaks of 0.15 at 4.4 eV, 5.0 at 5.8 eV, 3.9 at 7.1 eV and 2.4 at 9.4 eV.", "The shift exceeds the gap that it corrects, so the strength of the absorption near the edge is uncertain. Where that absorption is strong, the index is uncertain too, even at long wavelengths. In a magnet one shift for all transitions is crude, and those within an ion's own shell, which colour many such crystals, are missing. With Tl, spin–orbit coupling could lower the edge by anything from almost nothing to about 1.2 eV, and no value from this spectrum is corrected for that. If p, d or f levels of Tl form a band edge, spin–orbit coupling mixes them, which can brighten a weak or forbidden transition, though not one that parity forbids, and can shrink the spread between polarisations.", "The order of its spins splits polarisations that the given structure makes alike, so the spread of the onsets is unsure, and the birefringence may owe something to that order.", "A weaker band lies below the main absorption, and the onset at 1 per μm may be either's.", "The remaining notes are on the crystal's structure and ground state.", "Without a U, the gap in r²SCAN of a compound with moments on an open d shell can be several times too narrow."]}, "run_times": {"this_property": ["HSE06 single point with band energies (20 atoms, 32 k-points, bands at 3 k-points, spin-polarised): 80 s on 16 vCPUs (Intel Xeon).", "r²SCAN single point with independent-particle optics (20 atoms, 96 k-points, 24-point k-mesh for the optics, 175 bands, k·p interpolation between the k-points, spin-polarised): 81 s on 16 vCPUs (Intel Xeon).", "r²SCAN single point with independent-particle optics (20 atoms, 96 k-points, 1 k-point for the optics, 42 empty bands, spin-polarised): 48 s on 16 vCPUs (Intel Xeon).", "Together these used 56 vCPU-minutes."]}}